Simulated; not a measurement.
{"formula": "TbPO4", "space_group": "I4_1/amd", "property": "the electronic and static permittivities, Born charges and optical vibrations at Γ", "method": {"name": "the dielectric response, starting from the crystal as relaxed in LDA", "program": "our DFT code", "run_in": "LDA", "as_run": ["Our DFT code calculated the response to a field and the vibrations at Γ by perturbation theory in LDA, for the relaxed crystal."], "by_quantity": ["birefringence: LDA, of the electrons alone, at long wavelengths; in size", "refractive index: LDA, of the electrons alone, at long wavelengths"], "in_general": "Perturbation theory gives the electronic permittivity and, except in most magnets, the Born charges. Where it can't take the ground state's functional, another stands in. Harmonic vibrations give the ions' part. Against measurements, r²SCAN's electronic permittivity was typically 5% off (HSE06's 2%), at worst 31% high or 66% low, and the top frequency 3%. Across 120 crystals, r²SCAN's static permittivity was typically 4% off below 20, and 21% above. Our DFT code gives the electrons' response and force constants. A repeat uses VASP. Our own scripts take slopes where runs give only forces or Berry phases, impose symmetry and sum rules, find the modes, and apply Gonze and Lee's formulas.", "caveats": ["Our PAW files hold the 4f electrons of Tb in the core, as those of a trivalent ion, so its 4f moments and levels are left out unless a method treats that shell by name."]}, "notes": ["Our DFT code calculated the response to a field and the vibrations at Γ by perturbation theory in LDA, for the relaxed crystal."], "values": {"electronic_permittivity": 3.38, "static_permittivity": 8.5, "refractive_index": 1.838, "birefringence": 0.104, "lowest_optical_vibration_at_Γ_in_cm⁻¹": 104, "highest_vibration_at_Γ_without_the_longitudinal_shift_in_cm⁻¹": 1062, "highest_vibration_at_Γ_with_the_longitudinal_shift_in_cm⁻¹": 1185}, "structure": {"origin_choice": 2, "cell": {"a": 6.837, "c": 5.98}, "sites": [["Tb", "4a", 0, 0.75, 0.125], ["P", "4b", 0, 0.25, 0.375], ["O", "16h", 0, 0.0742, 0.2147]], "relaxed_in": "LDA", "starting_structure": "a measured one from the Crystallography Open Database"}, "notes_on_the_results": {"notes": ["Electronic permittivity ε∞, with the ions held: 3.25 in the plane of a and b and 3.63 along c, with a mean of 3.38. Well below the gap and above the vibrations, the mean gives a refractive index of 1.838, and the birefringence is 0.104, with the higher index for a field along c.", "Born charges in e, as means over directions: Tb +3.97, P +3.80 (principal values +3.44, +3.44 and +4.52), O −1.94 (principal values −2.98, −1.82 and −1.03).", "Static permittivity, with the ions free and the cell held: 8.10 in the plane of a and b and 9.21 along c, with a mean of 8.47. Of the 5.09 that the ions add to the mean, 2.24 comes from the vibration at 208 cm⁻¹ (kinetic energy 52% O, 33% Tb and 15% P), 1.44 from that at 284 cm⁻¹ (54% O, 36% Tb and 10% P) and 0.55 from that at 991 cm⁻¹ (60% O and 40% P). The polar vibrations' mean frequency, weighted by what each adds and taken over inverse squares, is 262 cm⁻¹.", "Optical vibrations at Γ, without the longitudinal shift, run from 104 to 1062 cm⁻¹, and number 33. The lowest one's kinetic energy is 100% O, and the highest one's 61% O and 39% P. With the field that a long polar wave brings, the highest frequency in any direction is 1185 cm⁻¹, and that vibration's kinetic energy is 54% O and 46% P."]}, "run_times": {"this_calculation": ["Our DFT code, LDA DFPT Γ-point phonons, permittivity and Born charges with their ground state (12 atoms, 4×4×4 k-mesh): 2.2 min on 4 vCPUs (AMD EPYC)."]}}